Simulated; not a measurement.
{"reaction": "InMe2(OiPr) + H2O → InMe(OH)(OiPr) + CH4", "what": "Exchange of Me in isopropoxodimethylindium with H2O, in the gas", "ligands": {"Me": "methyl", "OiPr": "isopropoxo", "OH": "hydroxo"}, "about": "Each species is calculated as one uncharged molecule in vacuum, in its lowest form found, whatever its form in a real solid, liquid or vapour. Molecules are chosen to fill series, and some have never been made.", "series": ["Exchange of Me in MMe2(OiPr) with H2O, in the gas", "Exchange of Me in InMe2Z with H2O, in the gas", "Exchange of Me in InMe2(OiPr) with a co-reactant, in the gas"], "method": {"program": "The DFT code, in Gaussian basis sets, with all electrons and scalar relativity (X2C).", "structures": "Shapes, conformers and spins were searched with the learned potential OrbMol-v2. The lowest few of each spin were then relaxed in PBE0-D3(BJ), which also gave the harmonic vibrations. That used x2c-TZVPPall on C and H, and the energies' basis on other atoms.", "energies": "Single points on those structures, each with a search for lower electronic states, in x2c-TZVPPall (quadruple zeta from K on) with added diffuse functions, and with no counterpoise correction. Open shells are unrestricted, and so is a singlet where that lowers it. Each species has the spin that is lowest in ωB97M-V, which is the main method. ωB97M(2) is a double hybrid.", "CCSD(T)": "On restricted Hartree–Fock orbitals, in x2c-TZVPPall, plus MP2's change on going to x2c-QZVPPall with added diffuse functions. Hf to Hg instead have cc-pwCVTZ-PP and cc-pwCVQZ-PP, with core potentials. The valence is correlated, with any shells just under it, and the rest is frozen. It isn't extrapolated to a complete basis.", "thermal_terms": "An ideal gas at 1 bar, of rigid rotors with PBE0-D3(BJ)'s unscaled harmonic vibrations. The entropy of modes under about 100 cm⁻¹ is damped by Grimme's formula. Only one conformer counts, so entropies and free energies of floppy molecules are rough. All the methods share these terms, and the spin–orbit shift.", "charges_and_bond_orders": "Intrinsic charges and spin populations come from the DFT code's own form of intrinsic atomic orbitals, and bond orders are Wiberg–Mayer indices in similar orbitals.", "spin_orbit_coupling": "Its shift is that of self-consistent two-component PBE0, in a triple-zeta basis with spin–orbit core potentials on heavy atoms. A light degenerate radical has its first-order lowering instead, and a free F, Cl or Br atom has its hydride's shift plus that lowering (an atom's from the DFT code's built-in PBE atom)."}, "check_against_measurements": "This reaction counts as unchecked, as the check had too few cases like it. On 30 measured exchange enthalpies (nearly all the mean, per ligand, of replacing all of a centre's halides, methyls or hydrides with HF or water), ωB97M-V is off by a mean of 5 kJ/mol (11%), and passes the marks that were set beforehand.", "check_of_the_search": "Of 139 random reactions that were searched again, with 2.5 times the effort and other random starts, 0 of 263 species and 2 of 32 saddles came out over 4 kJ/mol lower. The largest fall in a barrier was 41 kJ/mol (13%). The reaction enthalpies moved by a mean of 0.1 kJ/mol (0.04%). That leaves out 1 whose repeat hadn't ended.", "products_less_reactants": {"enthalpy_at_298_K_kJ_per_mol": {"ωB97M-V": -52.6, "PBE0-D3(BJ)": -49.7, "r²SCAN-D4": -61.1, "ωB97M(2)": -55.8, "CCSD(T)": -52.1}, "agreement": "The 5 values agree on its sign. They span 11 kJ/mol, or 22% of ωB97M-V's.", "its_parts_kJ_per_mol": {"ωB97M-V electronic energy": -54.1, "spin–orbit shift": 0.2, "PBE0-D3(BJ) zero-point energy": 3.4, "heating to 298 K": -2.1}, "PBE0-D3(BJ)_entropy_at_298_K_J_per_mol_K": -24, "ωB97M-V_Gibbs_energy_at_1_bar_kJ_per_mol": {"298 K": -45, "500 K": -41, "700 K": -37}, "D3(BJ)_dispersion's_part_of_PBE0's_value_kJ_per_mol": 0.7}, "barrier": {"path": "One step, in the reactant's spin, in which one molecule of the co-reactant binds to the centre, and passes a hydrogen to the leaving ligand's donor atom. No other mechanism was searched, and one may be faster. Any complex of the two reactants isn't calculated here. Where a Lewis acid meets a base such as NH3 or H2O, the barrier from their complex can be higher by 100 kJ/mol or more.", "search": "It's the lowest found in 32 tries with the learned potential OrbMol-v2, refined in PBE0-D3(BJ). Only the potential's own saddle, which lies close by, was followed downhill to both sides.", "check_against_measurements": "This kind of step is unchecked, as the check had no such case. A check on 9 measured activation energies (of β-hydride elimination from alkyls of B, Al and Ga, and of the decay of SiH4, Si2H6 and GeH4) missed its marks, as only 5 gave a saddle in PBE0. With ωB97M-V added for such saddles, 9 of the same cases give one, and ωB97M-V is off by a mean of 10 kJ/mol (6.3%), and most on Si2H6, whose saddle lies under its products. Its changes between like molecules are 83% off, and too few are clear for a verdict.", "from_the_separate_reactants_to_the_saddle_without_tunnelling": {"enthalpy_at_298_K_kJ_per_mol": {"ωB97M-V": 58.0, "PBE0-D3(BJ)": 51.5, "r²SCAN-D4": 38.7, "ωB97M(2)": 60.1, "CCSD(T)": 63.3}, "agreement": "The 5 values agree on its sign. They span 25 kJ/mol, or 42% of ωB97M-V's.", "its_parts_kJ_per_mol": {"ωB97M-V electronic energy": 66.5, "spin–orbit shift": 0.3, "PBE0-D3(BJ) zero-point energy": -3.9, "heating to 298 K": -4.9}, "PBE0-D3(BJ)_entropy_at_298_K_J_per_mol_K": -156, "ωB97M-V_Gibbs_energy_at_1_bar_kJ_per_mol": {"298 K": 104, "500 K": 136, "700 K": 168}, "D3(BJ)_dispersion's_part_of_PBE0's_value_kJ_per_mol": -8.1}, "saddle_in_PBE0-D3(BJ)": {"imaginary_wavenumber_cm⁻¹": 1375, "breaking": [{"bond": "O–H", "length_Å": 1.24, "order": 0.39}, {"bond": "In–C", "length_Å": 2.416, "order": 0.34}], "forming": [{"bond": "C–H", "length_Å": 1.419, "order": 0.41}, {"bond": "In–O", "length_Å": 2.183, "order": 0.4}], "moving_hydrogen's_intrinsic_charge_e": 0.31, "centre's_intrinsic_charge_e": 1.22, "atoms_Å": "In 0.000 0.000 0.000; C -1.853 1.039 -0.079; H -1.759 1.992 0.439; H -2.131 1.225 -1.115; H -2.623 0.438 0.402; C -0.004 -2.302 -0.733; H 0.523 -1.990 -1.641; H -1.052 -2.488 -0.976; H 0.439 -3.271 -0.480; C 3.667 0.370 0.891; C 2.956 -0.056 -0.383; C 3.842 0.134 -1.601; O 1.781 0.693 -0.559; H 3.924 1.430 0.833; H 3.022 0.234 1.763; H 4.584 -0.203 1.050; H 2.728 -1.134 -0.301; H 4.089 1.191 -1.715; H 3.321 -0.192 -2.503; H 4.770 -0.434 -1.510; O 0.347 -1.336 1.692; H 0.262 -1.942 0.613; H 1.230 -1.369 2.067"}}, "rates": {"method": "Transition-state theory for this one path, with no tunnelling or recrossing, for a free precursor molecule in 100 Pa of the co-reactant. It's capped where the step or its reverse would outrun the collisions of hard spheres 5 Å across. Where the two bind by over about 90 kJ/mol, most of the precursor can be held as their complex, and reacts more slowly than this. It's the forward rate alone, in the high-pressure limit, so a small molecule at a reactor's pressure can be far slower, and a surface far faster. The rates aren't checked against measurements, and an error of 10 kJ/mol changes one 8-fold at 300 °C. The methods share their entropies, whose error can be tenfold too, and isn't in the spread.", "200 °C": {"log10_of_the_rate_per_s": {"ωB97M-V": -4.6, "PBE0-D3(BJ)": -3.9, "r²SCAN-D4": -2.5, "ωB97M(2)": -4.8, "CCSD(T)": -5.2}, "spread_across_methods_in_powers_of_ten": 2.7, "in_ωB97M-V": {"set_by": "the saddle", "ΔH_kJ_per_mol": 58, "log10_of_the_prefactor_of_exp(−ΔH/RT)_per_s": 1.8}}, "300 °C": {"log10_of_the_rate_per_s": {"ωB97M-V": -3.4, "PBE0-D3(BJ)": -2.8, "r²SCAN-D4": -1.7, "ωB97M(2)": -3.6, "CCSD(T)": -3.9}, "spread_across_methods_in_powers_of_ten": 2.2, "in_ωB97M-V": {"set_by": "the saddle", "ΔH_kJ_per_mol": 59, "log10_of_the_prefactor_of_exp(−ΔH/RT)_per_s": 2.0}}, "400 °C": {"log10_of_the_rate_per_s": {"ωB97M-V": -2.6, "PBE0-D3(BJ)": -2.1, "r²SCAN-D4": -1.1, "ωB97M(2)": -2.7, "CCSD(T)": -3.0}, "spread_across_methods_in_powers_of_ten": 1.9, "in_ωB97M-V": {"set_by": "the saddle", "ΔH_kJ_per_mol": 60, "log10_of_the_prefactor_of_exp(−ΔH/RT)_per_s": 2.1}}}, "species": [{"species": "InMe2(OiPr)", "name": "isopropoxodimethylindium", "formula": "C5H13InO", "spin": "singlet", "starts_relaxed": {"by the learned potential": 32, "by DFT, until clearly higher": 2}, "in_PBE0-D3(BJ)": {"bonds_to_the_centre": [{"ligand": "Me", "count": 2, "distances_Å": {"In–C": 2.145}, "bond_order": 0.85, "relaxed_force_constant_N_per_m": 192, "ligand's_intrinsic_charge_e": -0.3}, {"ligand": "OiPr", "count": 1, "distances_Å": {"In–O": 2.009}, "bond_order": 0.75, "relaxed_force_constant_N_per_m": 260, "ligand's_intrinsic_charge_e": -0.51}], "angles_degrees": {"C–In–C": [139], "C–In–O": [108, 113]}, "centre's_charge_e": {"intrinsic": 1.1, "Bader": 1.39}, "dipole_moment_D": 2.29, "highest_filled_level_eV": -6.96, "orbital_gap_eV": 6.15, "zero_point_energy_kJ_per_mol": 441.5, "entropy_at_298_K_J_per_mol_K": 463, "strongest_harmonic_infrared_bands_[cm⁻¹,km/mol]": [[744, 83], [1012, 87], [1167, 103], [1191, 66], [2926, 60]], "atoms_Å": "In 0.000 0.000 0.000; C -1.378 1.549 0.552; H -1.833 1.351 1.521; H -0.859 2.506 0.583; H -2.169 1.611 -0.197; C 0.320 -2.076 0.388; H 1.169 -2.411 -0.205; H -0.562 -2.659 0.123; H 0.532 -2.240 1.445; C 0.541 2.106 -2.914; C 1.507 1.947 -1.750; C 2.935 2.238 -2.174; O 1.452 0.646 -1.230; H 0.782 1.382 -3.695; H -0.488 1.929 -2.589; H 0.590 3.111 -3.341; H 1.228 2.687 -0.980; H 3.240 1.535 -2.952; H 3.612 2.119 -1.327; H 3.036 3.254 -2.562"}}, {"species": "H2O", "name": "water", "formula": "H2O", "smiles": "O", "spin": "singlet"}, {"species": "InMe(OH)(OiPr)", "name": "hydroxo(isopropoxo)(methyl)indium", "formula": "C4H11InO2", "spin": "singlet", "starts_relaxed": {"by the learned potential": 40, "by DFT, until clearly higher": 3}, "in_PBE0-D3(BJ)": {"bonds_to_the_centre": [{"ligand": "Me", "count": 1, "distances_Å": {"In–C": 2.128}, "bond_order": 0.87, "relaxed_force_constant_N_per_m": 203, "ligand's_intrinsic_charge_e": -0.27}, {"ligand": "OH", "count": 1, "distances_Å": {"In–O": 1.984}, "bond_order": 0.81, "relaxed_force_constant_N_per_m": 296, "ligand's_intrinsic_charge_e": -0.49}, {"ligand": "OiPr", "count": 1, "distances_Å": {"In–O": 1.995}, "bond_order": 0.75, "relaxed_force_constant_N_per_m": 269, "ligand's_intrinsic_charge_e": -0.47}], "angles_degrees": {"C–In–O": [123, 132], "O–In–O": [105]}, "centre's_charge_e": {"intrinsic": 1.22, "Bader": 1.59}, "dipole_moment_D": 2.79, "highest_filled_level_eV": -7.38, "orbital_gap_eV": 6.37, "zero_point_energy_kJ_per_mol": 384.1, "entropy_at_298_K_J_per_mol_K": 442, "strongest_harmonic_infrared_bands_[cm⁻¹,km/mol]": [[361, 85], [601, 108], [814, 130], [1190, 80], [3104, 82]], "atoms_Å": "In 0.000 0.000 0.000; C 1.760 -0.462 -1.104; H 1.567 -1.304 -1.766; H 2.554 -0.732 -0.408; H 2.073 0.403 -1.685; O -1.334 -1.364 0.544; H -2.054 -0.971 1.040; C 1.338 2.973 1.122; C -0.061 2.960 0.530; C -0.047 3.355 -0.937; O -0.696 1.724 0.724; H 1.989 2.274 0.583; H 1.795 3.963 1.056; H 1.308 2.677 2.172; H -0.665 3.701 1.073; H -1.058 3.328 -1.346; H 0.578 2.662 -1.514; H 0.358 4.359 -1.081"}}, {"species": "CH4", "name": "methane", "formula": "CH4", "smiles": "C", "spin": "singlet"}], "run_times": ["search over shapes, conformers and spins, with the learned potential OrbMol-v2, 4 runs (3 to 20 atoms): 13 to 149 s each on 4 vCPUs (AMD EPYC).", "PBE0-D3(BJ) relaxations and vibrations, in the DFT code, 2 runs (18 to 20 atoms): 261 to 286 s each on 8 vCPUs (AMD EPYC).", "single points in four functionals, with PBE0's charges and bond orders, in the DFT code, 3 runs (18 to 23 atoms): 124 to 189 s each on 8 vCPUs (AMD EPYC).", "PBE0-D3(BJ) relaxations and vibrations, in the DFT code, 2 runs (3 to 5 atoms): 7 s each on 4 vCPUs (AMD EPYC).", "single points in four functionals, with PBE0's charges and bond orders, in the DFT code, 2 runs (3 to 5 atoms): 13 to 14 s each on 4 vCPUs (AMD EPYC).", "PBE0 single points without and with spin–orbit coupling, in the DFT code, 3 runs (18 to 23 atoms): 12 to 20 s each on 8 vCPUs (AMD EPYC).", "CCSD(T) in a triple-zeta basis, and MP2 in a quadruple-zeta one, in the DFT code, 2 runs (18 to 20 atoms): 313 to 417 s each on 16 vCPUs (AMD EPYC).", "PBE0 single points without and with spin–orbit coupling, in the DFT code, 2 runs (3 to 5 atoms): 3 s each on 4 vCPUs (AMD EPYC).", "CCSD(T) in a triple-zeta basis, and MP2 in a quadruple-zeta one, in the DFT code, 2 runs (3 to 5 atoms): 3 to 5 s each on 4 vCPUs (AMD EPYC).", "search for the saddle point, with the learned potential OrbMol-v2 (23 atoms): 500 s on 4 vCPUs (AMD EPYC).", "PBE0-D3(BJ) saddle search and vibrations, in the DFT code (23 atoms): 145 s on 8 vCPUs (AMD EPYC).", "CCSD(T) in a triple-zeta basis, and MP2 in a quadruple-zeta one, in the DFT code (23 atoms): 585 s on 32 vCPUs (AMD EPYC)."]}